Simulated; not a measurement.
{"material": "amorphous Si₃₇Ge₂₇Te₃₆", "nominal_atomic_percent": {"Ge": 27.0, "Si": 37.0, "Te": 36.0}, "how_its_cells_were_made": "A learned potential (a NEP) cooled 6 melts of about 100 atoms (starting temperature 1200 K) at 0.7 K/ps, under 0.3 GPa, and another, PET-MAD, annealed them. VASP, in r²SCAN+rVV10 without spin, then relaxed each glass's atoms and volume at 0 K. The melts were cooled under a load, which was chosen to bring six trial glasses near their measured densities. So fast a quench leaves more disorder than a real glass has, and the composition may really crystallise or unmix.", "cell": "Number 5 of 6. One cell's values scatter about the glass's.", "atoms_in_the_cell": {"Ge": 27, "Si": 37, "Te": 36}, "structure": {"method": "A learned potential's quench, last relaxed in r²SCAN+rVV10 by our DFT code.", "cubic_cell_side_angstrom": 14.065, "positions_angstrom": {"Ge": [[1.58, 9.26, 3.06], [13.21, 2.79, 7.39], [5.51, 13.83, 0.76], [7.0, 13.43, 7.91], [7.42, 4.42, 2.66], [12.51, 10.05, 8.89], [8.64, 5.04, 4.69], [5.38, 2.27, 8.88], [4.5, 1.56, 3.96], [8.77, 7.44, 4.83], [3.3, 9.68, 4.81], [7.6, 5.38, 0.39], [1.94, 10.95, 1.33], [1.46, 4.07, 7.57], [10.55, 11.8, 3.91], [5.12, 3.93, 3.23], [13.21, 8.39, 10.74], [7.31, 3.22, 13.13], [3.55, 9.32, 12.16], [7.77, 1.46, 9.39], [14.02, 13.93, 11.25], [8.65, 8.86, 1.21], [6.94, 10.72, 4.35], [4.68, 7.74, 3.99], [12.37, 9.69, 0.7], [12.27, 2.72, 9.73], [0.41, 5.65, 3.89]], "Si": [[7.63, 10.86, 2.0], [13.21, 7.39, 0.88], [10.06, 7.98, 2.92], [8.68, 11.98, 5.41], [4.83, 13.56, 11.34], [10.47, 3.71, 11.19], [4.21, 5.48, 4.87], [14.0, 10.65, 7.21], [12.34, 4.65, 3.39], [4.38, 13.34, 2.9], [10.26, 9.47, 13.55], [13.65, 7.05, 5.63], [10.25, 2.98, 0.94], [6.77, 7.58, 0.52], [3.12, 6.45, 0.88], [14.04, 11.24, 14.0], [4.7, 8.02, 1.57], [0.68, 6.39, 7.64], [6.68, 8.47, 5.06], [10.9, 4.49, 5.24], [6.96, 10.83, 12.48], [5.92, 11.45, 0.48], [11.12, 5.53, 12.55], [1.16, 7.07, 2.11], [5.49, 5.63, 6.9], [13.09, 12.72, 6.68], [4.03, 10.02, 0.46], [2.03, 4.52, 5.23], [11.43, 6.32, 2.01], [4.88, 12.78, 6.76], [4.78, 11.74, 4.62], [11.56, 12.19, 8.36], [11.47, 9.8, 2.97], [10.0, 5.27, 0.51], [2.15, 9.84, 7.0], [3.89, 4.24, 1.15], [11.62, 6.32, 6.56]], "Te": [[4.62, 3.38, 12.97], [11.41, 0.01, 10.09], [1.87, 13.08, 2.84], [13.59, 5.76, 13.0], [13.45, 9.46, 4.61], [2.22, 8.03, 8.82], [2.83, 6.77, 12.49], [3.3, 13.37, 13.31], [12.53, 5.98, 8.95], [9.44, 11.46, 12.2], [9.39, 12.69, 1.77], [8.1, 4.46, 10.69], [8.26, 2.02, 2.19], [3.38, 1.07, 10.04], [5.65, 11.35, 10.33], [0.73, 10.49, 11.75], [8.95, 11.48, 7.94], [4.19, 1.25, 6.57], [6.47, 8.32, 12.15], [7.11, 0.48, 11.8], [13.19, 13.57, 13.86], [1.76, 2.87, 1.28], [7.82, 0.27, 5.45], [10.87, 2.24, 6.27], [12.56, 13.35, 4.31], [0.17, 2.61, 11.42], [7.58, 4.22, 6.91], [1.85, 2.24, 3.98], [5.97, 8.1, 7.46], [0.49, 0.52, 7.5], [4.37, 4.73, 8.99], [10.01, 8.16, 7.0], [2.96, 11.91, 8.22], [12.39, 2.48, 2.13], [10.37, 1.74, 12.83], [10.44, 7.85, 11.54]]}}, "density": {"method": "The volume that VASP's r²SCAN+rVV10 gave after the learned potential's quench.", "known_error": "It was about 4% under the measured density in 32 chalcogenide glasses and films.", "g_per_cm3": 4.53}, "thermal_conductivity": {"method": "Calculated by the harmonic theory of Allen and Feldman, in r²SCAN+rVV10 without spin, by our plane-wave PAW DFT code. That relaxed the cell's atoms again at its volume, to 0.003 eV/Å, and found its force constants by perturbation theory, at 300 eV and Γ. They were interpolated to 4×4×4 wavevectors, with the long-ranged forces of the Born charges. A mode's diffusivity sums its couplings to the others by the heat flux, and we gave that sum's delta function a Gaussian's standard deviation of 0.5 meV, which is four spacings of the lower half of the modes. The modes have Bose–Einstein statistics, and the structure is frozen at every temperature. Anharmonicity, the long free paths of sound waves, any electrons' heat and a film's interfaces are left out.", "known_error": "It usually reads low, and it failed its check on changes. For about 35 chalcogenide glasses and films at room temperature, it gave a median of about 0.75 of the measured value, and 0.6 to 1.15 for eight in ten. Most bulk selenides read about 0.7, as did Ge₂Sb₂Te₅, the best-measured film, while one laboratory's films and two Te-rich glasses mostly read high. It followed the changes among bulk Ge–Ga–Se glasses, but among like tellurides it did worse than assuming none. Other temperatures are unchecked, and many such glasses soften or crystallise below 600 K.", "at_300_k_w_per_m_k": 0.182, "along_x_y_and_z_at_300_k_w_per_m_k": [0.211, 0.187, 0.148], "by_temperature_w_per_m_k": {"100 K": 0.158, "150 K": 0.171, "200 K": 0.177, "250 K": 0.18, "300 K": 0.182, "400 K": 0.184, "500 K": 0.185, "600 K": 0.185}}, "dielectric_response": {"method": "Perturbation theory in r²SCAN+rVV10 by our DFT code, on one shifted k-point, with the ions' part from the harmonic modes at Γ. One soft mode can dominate that part in a cell.", "known_error": "These weren't checked against measurements, and defect levels in a quenched cell's gap can inflate them. In 99 chalcogenide cells the electronic constant was a median 6% above that of a method in VASP, and the static one 9%. In this cell, the program warned that the k-points may be too few for this response.", "electronic_dielectric_constant": 15.5, "static_dielectric_constant": 21.7, "mean_born_charges_e": {"Ge": 0.89, "Si": 0.83, "Te": -1.52}}, "run_times": ["r²SCAN+rVV10 relaxation, perturbation theory with a field and Allen–Feldman sums in our DFT code (100 atoms): 832 s on 16 vCPUs (AMD EPYC)."]}